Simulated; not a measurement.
{"material": "amorphous La₅₁Hf₄₉ oxynitride with 12% N", "family": "amorphous high-κ oxides", "design": {"base": "Hf", "second": "La", "second_percent": 51, "third": null, "third_percent": 0, "fourth": null, "fourth_percent": 0, "nitrogen": 12}, "nominal_atomic_percent": {"Hf": 18.52, "La": 19.27, "N": 7.47, "O": 54.75}, "method": "The learned potential PET-MAD-S 1.6 cooled 6 melts of about 100 atoms (starting temperature 4400 to 4500 K) at 97 to 99 K/ps, with its pressure corrected to DFT's, to 45% of their starting temperature, and then to 300 K in a few ps. r²SCAN+rVV10 then relaxed each glass's atoms and volume at 0 K. Springs kept the hot anions from pairing. So fast a quench leaves more disorder than a real glass has, and the composition may really crystallise or unmix. VASP then calculated the cells in r²SCAN+rVV10 at one k-point, without spin. A cell counts as relaxed if no force is over 0.15 eV/Å. A learned potential proposes how the ions follow a strain or a field, and directions in which it slides are pinned. That can leave one cell's modulus a fifth too high. The moduli are Voigt's averages, an upper bound. Neighbours are counted within 1.32 times the cation's usual distance to its three nearest anions, and their means are over the cations. The mean bond length averages each kind of bond's median. The formation energy is from the elements' crystals and molecules, whose runs had their own cutoff and k-meshes, with no correction. The electrons' responses are plain r²SCAN's. The spectrum is of independent electrons on a finer mesh, with the empty bands raised by HSE06's shift. Tauc's line is fitted where α is 30,000 to 200,000 per cm, and no gap is given where it ends well below the cells' lowest transitions. The index is at 633 nm, from ε∞ in a finite field, with that spectrum's dispersion.", "check_against_measurements": {"summary": "Against measurements on dense films and bulk glasses of oxides and oxynitrides, this method's mean error, and its root-mean-square error in a change, were: density 1% low and 5% (45 cases); Young's modulus 18% low and 21% (29 cases); index 1% high and 3% (34 cases); dielectric constant κ 3% low and 37% (76 cases); Tauc gap 13% low and 23% (31 cases, and 1 with no value). Over amorphous materials of all sorts, they were 1% high and 2% for 50 bond lengths, and 1% high and 13% for 53 coordination numbers. No formation energy or thermal conductivity was compared.", "properties": {"density": {"bar": "met", "least_change_taken_as_resolved": "12%"}, "Young's modulus": {"bar": "missed, with an error in a change of 21% (23% among films), against a bar of 11% and 64% for predicting no change", "least_change_taken_as_resolved": "26%"}, "refractive index": {"bar": "missed, with an error in a change of 4.1% among films, against a bar of 3.5% and 19% for predicting no change", "least_change_taken_as_resolved": "7%"}, "dielectric constant κ": {"bar": "missed, with an error in a change of 37% (45% among films), against a bar of 15% and 90% for predicting no change", "least_change_taken_as_resolved": "57%"}, "Tauc gap": {"bar": "missed, with an error in a change of 23%, against a bar of 9% and 39% for predicting no change", "least_change_taken_as_resolved": "26%"}, "mean bond length": {"bar": "missed, with an error in a change of 2.7% among films, against a bar of 2% and 22% for predicting no change", "least_change_taken_as_resolved": "4%"}, "mean coordination number": {"bar": "missed, with an error in a change of 13% (15% among films), against a bar of 10% and 69% for predicting no change", "least_change_taken_as_resolved": "17%"}}}, "known_limit": "In the comparison with measurements, five of nine films with much La or Zr had a calculated κ of 1.6 to 1.8 times the measured one, though two of LaLuO₃ had a third too little. So a rise in κ that comes from adding either may not be real.", "density_g_per_cm3": {"mean": 7.724, "standard_error": 0.066, "cells": 6}, "youngs_modulus_gpa": {"mean": 110.46, "standard_error": 4.704, "cells": 6}, "refractive_index": {"mean": 2.156, "standard_error": 0.014, "cells": 4}, "static_dielectric_constant": {"mean": 22.044, "standard_error": 0.431, "cells": 4}, "tauc_gap_ev": {"mean": 3.992, "standard_error": 0.047, "cells": 4}, "mean_coordination": {"mean": 6.39, "standard_error": 0.073, "cells": 6}, "mean_bond_length_angstrom": {"mean": 2.318, "standard_error": 0.003, "cells": 6}, "formation_energy_ev_per_atom": {"mean": -3.479, "standard_error": 0.007, "cells": 6}, "reuss_lower_bound_on_youngs_modulus_gpa": 104.152, "neighbours": {"Hf": {"N": {"number": 0.946, "median_distance_angstrom": 2.101}, "O": {"number": 4.811, "median_distance_angstrom": 2.089}}, "La": {"N": {"number": 0.726, "median_distance_angstrom": 2.55}, "O": {"number": 6.265, "median_distance_angstrom": 2.489}}, "N": {"Hf": {"number": 2.333, "median_distance_angstrom": 2.101}, "La": {"number": 1.889, "median_distance_angstrom": 2.55}}, "O": {"Hf": {"number": 1.618, "median_distance_angstrom": 2.089}, "La": {"number": 2.221, "median_distance_angstrom": 2.489}}}, "spectrum": {"note": "Near and below the gap it includes the defect states that so fast a quench leaves.", "photon_energy_ev": [3.0, 3.5, 4.0, 4.5, 5.0, 5.5, 6.0, 6.5, 7.0], "epsilon_2": [0.0, 0.0, 0.033, 0.312, 0.997, 1.826, 2.666, 3.545, 4.502]}, "notes_on_the_results": {"remarks": ["HSE06's highest filled and lowest empty levels at Γ, which may be a defect's, lie 3.65, 3.88, 3.85, 3.75 eV apart in the cells. It puts the six levels on each side of the gap 0.90 eV further apart, on average, than r²SCAN does.", "Tauc's line is fitted to the cells' mean r²SCAN spectrum of independent electrons, raised by that much, where α is 30,000 to 200,000 cm⁻¹. α first reaches 10,000 cm⁻¹ at 4.25 eV and 100,000 cm⁻¹ at 5.05 eV.", "The cells' own indices are 2.184, 2.175, 2.135, 2.130, and those cells' mean density is 7.715 g/cm³."]}, "run_times": ["melt and quench on the learned potential PET-MAD-S 1.6 (with VASP's single points, to correct its pressure), 6 runs (98 to 103 atoms): 4,439 to 13,623 s each on 4 vCPUs (AMD EPYC, Intel Xeon).", "r²SCAN+rVV10 relaxation in VASP, 6 runs (98 to 103 atoms): 853 to 8,049 s each on 16 vCPUs (AMD EPYC, Intel Xeon).", "r²SCAN response to a field in VASP, 4 runs (98 to 103 atoms): 2,945 to 4,804 s each on 16 vCPUs (AMD EPYC, Intel Xeon).", "r²SCAN+rVV10 force constants in VASP, 4 runs (98 to 103 atoms): 952 to 2,969 s each on 16 vCPUs (AMD EPYC).", "r²SCAN+rVV10 elastic constants in VASP, 6 runs (98 to 103 atoms): 1,770 to 2,801 s each on 16 vCPUs (AMD EPYC, Intel Xeon).", "HSE06 levels in VASP, 4 runs (98 to 103 atoms): 501 to 574 s each on 16 vCPUs (AMD EPYC, Intel Xeon).", "r²SCAN optical spectrum in VASP, 4 runs (98 to 103 atoms): 952 to 1,509 s each on 16 vCPUs (AMD EPYC, Intel Xeon).", "r²SCAN response to a field in VASP (again, by damped steps, as the Born charges had missed their sum rule) (103 atoms): 4,392 s on 16 vCPUs (AMD EPYC)."]}